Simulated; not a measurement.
{"formula": "C20H36NiS8", "space_group": "P-1", "property": "refractive index and optical absorption", "method": {"name": "r²SCAN+rVV10 by independent particles, moved to HSE06's gap, without excitons, local fields, phonons or spin–orbit coupling", "program": "dft", "known_error": "In our tests on three crystals of molecules or rare-gas atoms the refractive index was 6 to 9% too high, partly because their relaxed cells are denser than the measured ones."}, "notes": ["The onsets rest on HSE06's gap, which is too narrow in such crystals, and leave out excitons, which lower a real edge and so take back much of that error, or reverse it. In our two tests, that gap lay 0.3 and 0.4 eV above the measured edge of absorption.", "Coordinates of k are in the reciprocal axes of the conventional cell."], "caution": "Some of these results are doubtful; see the notes after them.", "structure": {"cell": {"a": 5.493, "b": 8.552, "c": 14.576, "alpha": 101.31, "beta": 91.88, "gamma": 98.75}, "sites": [["Ni", "1a", 0, 0, 0], ["C", "2i", 0.0413, 0.0129, 0.7937], ["C", "2i", 0.0917, 0.5309, 0.8692], ["C", "2i", 0.1204, 0.5697, 0.1967], ["C", "2i", 0.2534, 0.1167, 0.8371], ["C", "2i", 0.2484, 0.6448, 0.4391], ["C", "2i", 0.2795, 0.6212, 0.8158], ["C", "2i", 0.2973, 0.168, 0.3458], ["C", "2i", 0.3106, 0.6619, 0.1452], ["C", "2i", 0.3616, 0.6775, 0.5389], ["C", "2i", 0.3952, 0.2046, 0.4477], ["H", "2i", 0.0201, 0.617, 0.9234], ["H", "2i", 0.0466, 0.6544, 0.2509], ["H", "2i", 0.0808, 0.5545, 0.4286], ["H", "2i", 0.1796, 0.4514, 0.9056], ["H", "2i", 0.1962, 0.7063, 0.7826], ["H", "2i", 0.2091, 0.4897, 0.2324], ["H", "2i", 0.2004, 0.7549, 0.4209], ["H", "2i", 0.2264, 0.7386, 0.1059], ["H", "2i", 0.2329, 0.7277, 0.5879], ["H", "2i", 0.2557, 0.2767, 0.3239], ["H", "2i", 0.26, 0.2548, 0.4937], ["H", "2i", 0.3507, 0.5369, 0.7607], ["H", "2i", 0.3781, 0.6008, 0.3887], ["H", "2i", 0.393, 0.5645, 0.5583], ["H", "2i", 0.435, 0.6903, 0.8621], ["H", "2i", 0.4037, 0.5796, 0.0966], ["H", "2i", 0.4332, 0.1183, 0.3003], ["H", "2i", 0.4252, 0.0924, 0.4686], ["S", "2i", 0.0179, 0.019, 0.3274], ["S", "2i", 0.1569, 0.0797, 0.1385], ["S", "2i", 0.3026, 0.146, 0.9559], ["S", "2i", 0.4603, 0.2096, 0.7689]], "relaxed_in": "r²SCAN+rVV10", "starting_structure": "a measured one from the Crystallography Open Database"}, "values": {"refractive_index_at_long_wavelengths": 2.45, "electronic_permittivity": 6.02, "refractive_index_at_589_nm": 1.78, "refractive_index_at_589_nm_by_polarisation": {"at 16° from c": 1.5, "at 32° from b": 1.67, "at 45° from a": 2.1}, "birefringence_at_long_wavelengths": 1.659, "birefringence_at_589_nm": 0.601, "abbe_number": null, "onset_of_direct_absorption_at_1_per_μm_eV": 0.85, "onset_above_band_gap_eV": 0.15, "onset_of_direct_absorption_at_10_per_μm_eV": 0.86, "direct_absorption_at_589_nm_per_μm": 0.16, "efficiency_of_an_ideal_solar_cell_0.5_μm_thick_by_direct_absorption_percent": 10.0}, "ground_state": {"method": "r²SCAN+rVV10", "program": "dft", "energy_above_hull_meV_per_atom": 78, "magnetic_order": "none"}, "notes_on_the_results": {"notes": ["Every transition is moved up by 0.17 eV, which makes the least direct gap 0.85 eV, as in HSE06. The band gap in HSE06 is 0.70 eV, and without phonons nothing is absorbed between the two.", "The transition across r²SCAN+rVV10's least direct gap, at the zone-boundary point k = (0, 0.5, −0.5), is weak: its Kane energy 2|p|²/m is 0.34 eV, as a mean over polarisations. The first transition at that point whose mean Kane energy is 1 eV or more lies 2.99 eV higher. But absorption is strong just above that gap, so the transition across the least direct gap doesn't describe the edge.", "Some polarisation reaches 1 per μm at 0.85 eV, and each has done so by 3.37 eV. But they don't all reach it at once until 4.24 eV.", "Up to 8 eV, the mean ε₂, smoothed by 0.1 eV, has 6 peaks, of which the lowest in energy and the most prominent are 13 at 0.9 eV, 3.9 at 3.8 eV, 2.5 at 4.5 eV and 2.2 at 5.0 eV.", "Light of 589 nm lies above the direct gap, so the index there is the real part of a complex one, which we haven't tested and which can change fast with the wavelength. The mean index rises by 0.1904 from 656 to 486 nm, for an Abbe number of 4.1, which doesn't count, since the crystal absorbs at or near those wavelengths.", "Sunlight (AM1.5G) offers 60.5 mA/cm² above the band gap of 0.70 eV, of which a film 500 nm thick on a mirror, with no reflection at its front, absorbs 26.8 by direct transitions. With only the radiative loss of a perfect absorber with that gap, a film's efficiency would be 10.0%.", "The remaining notes are on the crystal's structure and ground state.", "Its volume ends 5% smaller than in the measured structure from which it began. The calculation leaves out thermal and zero-point expansion.", "In our tests on crystals of molecules, so narrow a gap in r²SCAN+rVV10 was typically 40 to 50% narrower than HSE06's."]}, "run_times": {"this_property": ["HSE06 single point with band energies (65 atoms, 18 k-points, bands at 6 k-points): 70 s on 32 vCPUs (Intel Xeon).", "HSE06 single point (65 atoms, 18 k-points): 49 s on 32 vCPUs (Intel Xeon).", "r²SCAN+rVV10 single point with independent-particle optics (65 atoms, 60 k-points, 30-point k-mesh for the optics, 255 bands, k·p interpolation between the k-points): 99 s on 16 vCPUs (Intel Xeon).", "r²SCAN+rVV10 single point with independent-particle optics (65 atoms, 60 k-points, 1 k-point for the optics, 83 empty bands): 45 s on 16 vCPUs (Intel Xeon).", "Together these used 1.7 vCPU-hours."]}}